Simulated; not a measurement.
{"formula": "Os", "space_group": "P6_3/mmc", "property": "sound speeds, the Debye temperature, and rough estimates of the thermal conductivity", "method": {"name": "Christoffel's equation for sound, starting from the crystal as relaxed in r²SCAN", "program": "VASP 6.6.1", "run_in": "r²SCAN", "by_quantity": ["Debye temperature, longitudinal speed of sound, transverse speed of sound: r²SCAN, from the elastic constants"], "in_general": "The elastic constants, from strained cells in the ground state's own method, give the speeds and the Debye temperature. Cahill's model gives the conductivity of a glass, and Slack's formula a rough one for the crystal, with no scattering calculated and the anharmonicity guessed from Poisson's ratio. In our test on 51 measured crystals, with r²SCAN's elastic constants, Slack's was typically off by a factor of 2.6, either way. The ground state's own program gives the stresses. Our own scripts fit the elastic constants to them, and apply the published formulas."}, "values": {"longitudinal_sound_speed_of_a_polycrystal_in_km/s": 5.98, "shear_sound_speed_of_a_polycrystal_in_km/s": 3.53, "Debye_mean_of_the_sound_speeds_in_km/s": 3.91, "highest_sound_speed_in_any_direction_in_km/s": 6.29, "lowest_sound_speed_in_any_direction_in_km/s": 3.48, "acoustic_impedance_of_a_polycrystal_in_MRayl": 134.9, "Debye_temperature_from_the_elastic_constants_in_K": 483, "least_lattice_thermal_conductivity_at_300_K_by_Cahill's_model_in_W/(m_K)": 1.07, "lattice_thermal_conductivity_at_300_K_by_Slack's_formula_in_W/(m_K)": null}, "structure": {"cell": {"a": 2.738, "c": 4.317}, "sites": [["Os", "2c", "1/3", "2/3", 0.25]], "relaxed_in": "r²SCAN", "starting_structure": "a measured one from the Crystallography Open Database"}, "notes_on_the_results": {"notes": ["Sound, from the elastic constants by VASP's r²SCAN: in a polycrystal 5.98 km/s lengthwise and 3.53 in shear, from a bulk modulus of 433 GPa, a shear modulus of 281 GPa and a density of 22.54 g/cm³. Its acoustic impedance is 134.9 MRayl.", "The three waves' speeds in km/s are 5.92, 3.49 and 3.48 along a; 6.29, 3.49 and 3.49 along c. Over all directions they range from 3.48 to 6.29.", "Debye temperature: 483 K, from a mean speed of 3.91 km/s, which is over the single crystal's directions and weights the slowest waves most.", "Cahill's model gives 1.07 W/(m K) at 300 K for the conductivity that its lattice would have as a glass, which is roughly the least that it could have.", "In r²SCAN it is a metal, whose electrons carry and scatter heat, so Slack's estimate is left out."]}, "run_times": {"this_calculation": ["The learned potential PET-OMat, finite-difference Hessian to precondition DFT's relaxation, 4 runs (2 atoms): 1 to 9 s each on 4 vCPUs (AMD EPYC), summing to 20 s.", "VASP, r²SCAN relaxation in a fixed cell for the elastic constants, 2 runs (2 atoms, 17,100 k-points, 1 step): 50 to 63 s each on 16 vCPUs (AMD EPYC).", "VASP, r²SCAN relaxation in a fixed cell for the elastic constants, 2 runs (2 atoms, 17,100 k-points, 2 steps): 4.8 to 4.9 min each on 32 vCPUs (AMD EPYC).", "Together these used 5.7 vCPU-hours."]}}